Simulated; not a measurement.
{"formula": "SrMg2As2", "space_group": "P-3m1", "property": "point defect", "of": {"defect": "Mg on Sr's site"}, "method": {"name": "r²SCAN+rVV10 supercell at one k-point, searched from several starting structures in PBEsol, corrected for its size, and set against HSE06's band edges", "program": "VASP 6.6.1, with our DFT code for the band edges and the permittivity, and pydefect 0.10.1 for the correction"}, "notes": ["Charges from +2 to −2 were calculated, in a supercell of 50 atoms whose images lie 10.6 Å apart. There, at one mean-value k-point, away from Γ, VASP relaxed 16 defect structures with PBEsol, and then, with r²SCAN+rVV10, the best at each charge that the defect held. A relaxation stops, often at its first step in the second functional, once it is predicted to gain under 4 meV more in the first or 8 meV in the second, and that gain is counted. One that runs out of steps may have up to 50 meV left. The size correction (after Kumagai and Oba) uses a static permittivity of 12.4 to 14.2 by axis.", "An electron that might trap itself beside it wasn't sought. Only the nearest neighbours are listed, so longer bonds may be left out.", "The remaining notes are on the crystal's structure and ground state.", "The gap in r²SCAN+rVV10 is typically 20 to 30% too narrow, by our tests."], "caution": "Some of these results are doubtful; see the notes after them.", "structure": {"cell": {"a": 4.401, "c": 7.385}, "sites": [["Sr", "1a", 0, 0, 0], ["Mg", "2d", "1/3", "2/3", 0.3715], ["As", "2d", "1/3", "2/3", 0.738]], "relaxed_in": "r²SCAN+rVV10", "starting_structure": "a calculated one from the Materials Project"}, "values": {"host_band_gap_eV": 1.95, "stable_charges": [0], "transition_levels": [], "formation_energy_with_fermi_level_at_valence_band_top_eV": {"0": 0.58}, "formation_energy_with_fermi_level_in_mid_gap_eV": 0.58, "growth_for_these_energies": {"favours_the_defect": "most", "chemical_potentials_from_elements_at_0_K_eV": {"Mg": 0.0, "Sr": -1.9}, "in_equilibrium_with": ["solid Mg₃As₂ from the Materials Project"]}, "opposite_growth": {"chemical_potentials_from_elements_at_0_K_eV": {"Mg": 0.0, "Sr": -0.6}, "in_equilibrium_with": ["solid Sr₂MgAs₂ from OQMD"], "adds_to_formation_energy_eV": 1.3}}, "ground_state": {"method": "r²SCAN+rVV10", "program": "our DFT code", "energy_above_hull_meV_per_atom": 0, "magnetic_order": "none"}, "notes_on_the_results": {"notes": ["Aligned by the mean electrostatic potential, HSE06's valence-band top lies 0.21 eV below r²SCAN+rVV10's, and its conduction-band bottom 0.06 eV above r²SCAN+rVV10's, whose gap is 1.68 eV with the supercell's settings. Unless it is said below, a deep level stays put while those edges move, so its depth changes by that edge's shift.", "The defect is neutral at every Fermi level, with no level in the gap.", "At a charge of 0, it has 6 As at 3.08 to 3.12 Å and 6 Mg at 3.72 Å, where Sr had 6 As at 3.19 Å and 6 Mg at 3.74 Å.", "With the Fermi level at the valence-band top, the formation energy is 1.67 eV at a charge of +2. By these runs that charge is never stable, and in a larger cell the defect may not keep it."], "on_the_method": {"known_error": "This sort of defect wasn't checked systematically, but donors' levels deeper than 0.1 eV were 0.4 eV from measured ones on average, and anion vacancies' 0.6 eV; formation energies were 0.5 eV off for Schottky and Frenkel pairs, nearly all in halides, and a like calculation of neutral oxygen vacancies was 0.8 eV off."}}, "run_times": {"this_property": ["Our DFT code, r²SCAN single point, 2 runs (5 atoms): 6 s (75 k-points) and 7 s (375 k-points) on 4 vCPUs (AMD EPYC).", "Our DFT code, r²SCAN single point with band energies, 2 runs (5 atoms, 75 k-points): 7 s (bands at 25 k-points) and 9 s (bands at 69 k-points) on 4 vCPUs (AMD EPYC).", "Our DFT code, HSE06 single point with band energies (5 atoms, 75 k-points, bands at 4 k-points): 20 s on 16 vCPUs (AMD EPYC).", "Our DFT code, r²SCAN single point with band energies (5 atoms, 196 k-points, bands at 4 k-points): 6 s on 4 vCPUs (AMD EPYC).", "Our DFT code, r²SCAN DFPT Γ-point phonons, permittivity and Born charges with their ground state (5 atoms, 144 k-points, 320-point k-mesh for the density and further k-points of its own for the field's response): 20 s on 16 vCPUs (AMD EPYC).", "pydefect, finite-size charge corrections, 14 runs: 2 to 3 s each on 4 vCPUs (AMD EPYC), summing to 29 s.", "Its runs, timed or not, include those on the perfect crystal, and any on an element, but not those behind its hull of competing phases."]}}